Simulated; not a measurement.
{"formula": "Tl2Pb(SeO4)2", "space_group": "R-3m", "property": "large polarons", "method": {"name": "r²SCAN+rVV10, by Fröhlich's model and Feynman's solution of it, from the band masses, the Born charges and the vibrations at Γ, with the response to a field in r²SCAN", "program": "dft", "known_error": "In our tests on six simple semiconductors and halides, the electrons' coupling lay within 20% of the value that follows from measurements in five (listed by Devreese, arXiv:cond-mat/0004497) and was half of it in CuCl (whose measured phonon we took from memory), and holes, edges of d or f bands and compounds of Pb, Bi or Po weren't tested."}, "notes": ["The values leave out spin–orbit coupling.", "The remaining notes are on the crystal's structure and ground state.", "The gap in r²SCAN+rVV10 is typically 20 to 30% too narrow, by our tests.", "With spin–orbit coupling a gap in r²SCAN+rVV10 is usually too narrow, so it needn't be nearer the real one than the gap without."], "caution": "Some of these results are doubtful; see the notes after them.", "values": {"electron_frohlich_coupling": null, "electron_polaron_binding_meV": null, "electron_polaron_mass_m_e": null, "hole_frohlich_coupling": null, "hole_polaron_binding_meV": null, "hole_polaron_mass_m_e": null, "mean_longitudinal_polar_phonon_meV": null}, "structure": {"cell": {"a": 5.724, "c": 21.971}, "sites": [["Tl", "6c", 0, 0, 0.2002], ["Pb", "3a", 0, 0, 0], ["Se", "6c", 0, 0, 0.3965], ["O", "6c", 0, 0, 0.3218], ["O", "18h", 0.157, 0.843, 0.5779]], "relaxed_in": "r²SCAN+rVV10", "starting_structure": "a calculated one from the Materials Cloud three-dimensional crystals database, as copied in the data set Massive Atomic Diversity"}, "ground_state": {"method": "r²SCAN+rVV10", "program": "dft", "energy_above_hull_meV_per_atom": 0, "magnetic_order": "none"}, "notes_on_the_results": {"notes": ["A vibration at Γ is imaginary, at 26i cm⁻¹, so the crystal would distort. That vibration's kinetic energy is 46% O and 45% Pb. The model can't be solved with that vibration. ε∞, which doesn't depend on the vibrations, is 4.01."]}, "run_times": {"this_property": ["r²SCAN+rVV10 finite-difference Γ-point phonons with their ground state (13 atoms, 50 k-points): 37 s on 16 vCPUs (AMD EPYC).", "r²SCAN DFPT permittivity and Born charges with their ground state (13 atoms, 50 k-points, further k-points of its own for the field's response): 11 s on 16 vCPUs (AMD EPYC).", "r²SCAN+rVV10 single point with band energies, 2 runs (13 atoms, 50 k-points): 8 s (bands at 71 k-points) and 9 s (bands at 197 k-points) on 16 vCPUs (AMD EPYC).", "r²SCAN+rVV10 single point with band energies, 2 runs (13 atoms, 50 k-points, bands at 1 k-point): 6 s each on 4 vCPUs (AMD EPYC).", "Together these used 18 vCPU-minutes."]}}